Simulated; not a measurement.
{"formula": "BaZrF6", "space_group": "Cmme", "property": "refractive index and optical absorption", "method": {"name": "r²SCAN by independent particles, moved to HSE06's gap, without excitons, local fields, phonons or spin–orbit coupling", "program": "dft", "known_error": "In our tests on 54 crystals with direct gaps over 1.2 eV, it missed the refractive index measured below the gap by 3% on average, while Abbe numbers were about a quarter too high, and absorption near the edge was often only half the measured."}, "notes": ["The onsets rest on HSE06's gap, which is too narrow in such halides, and leave out excitons, which lower a real edge and so take back part of that error. In our tests on five, that gap lay from 1.5 eV under the measured edge of absorption to 0.3 above it.", "Coordinates of k are in the reciprocal axes of the conventional cell.", "The remaining notes are on the crystal's structure and ground state.", "A real form can lie above another if it is made at high pressure or temperature. DFT can also misrank two forms, as r²SCAN puts rutile above anatase, and hcp Co above bcc.", "The gap of a halide in r²SCAN is typically 25 to 35% too narrow, by our tests."], "values": {"refractive_index_at_long_wavelengths": 1.55, "electronic_permittivity": 2.39, "refractive_index_at_589_nm": 1.56, "refractive_index_at_589_nm_by_polarisation": {"along a": 1.55, "along b": 1.57, "along c": 1.55}, "birefringence_at_long_wavelengths": 0.021, "birefringence_at_589_nm": 0.022, "abbe_number": 83, "onset_of_direct_absorption_at_1_per_μm_eV": 8.9, "onset_above_band_gap_eV": 0.18, "onset_of_direct_absorption_at_10_per_μm_eV": 9.17, "direct_absorption_at_589_nm_per_μm": 0, "efficiency_of_an_ideal_solar_cell_0.5_μm_thick_by_direct_absorption_percent": 0.0}, "structure": {"cell": {"a": 7.626, "b": 11.514, "c": 5.464}, "sites": [["Ba", "4g", 0, 0.25, 0.4377], ["Zr", "4a", 0.25, 0, 0], ["F", "8m", 0, 0.0658, 0.1586], ["F", "16o", 0.1924, 0.1265, 0.7518]], "relaxed_in": "r²SCAN", "starting_structure": "a measured one from the Crystallography Open Database"}, "ground_state": {"method": "r²SCAN", "program": "dft", "energy_above_hull_meV_per_atom": 9, "magnetic_order": "none"}, "notes_on_the_results": {"notes": ["Every transition is moved up by 1.53 eV, which makes the least direct gap 8.77 eV, as in HSE06. The band gap in HSE06 is 8.72 eV, and without phonons nothing is absorbed between the two.", "The transition across r²SCAN's least direct gap, at the zone-boundary point k = (0, 1, 0), is forbidden or nearly so: its Kane energy 2|p|²/m is under 0.01 eV. The first transition at that point whose mean Kane energy is 1 eV or more lies 0.62 eV higher.", "Some polarisation reaches 1 per μm at 8.89 eV, and at 9.06 eV all of them do, a spread of 0.17 eV. By axis, it is first reached at 9.06 eV along a, 8.91 eV along b and 8.89 eV along c.", "Up to 16 eV, the mean ε₂, smoothed, has peaks of 2.7 at 9.8 eV, 3.8 at 12.2 eV and 3.1 at 13.1 eV.", "The remaining notes are on the crystal's structure and ground state.", "The crystal lies 9 meV per atom above another structure of this formula, a measured one (COD 2106543) in space group P2_1/c."]}, "run_times": {"this_property": ["HSE06 single point with band energies (16 atoms, 36 k-points, bands at 3 k-points): 11 s on 16 vCPUs (AMD EPYC).", "r²SCAN single point with independent-particle optics, 2 runs (16 atoms, 72 k-points): 16 s (1 k-point for the optics, 58 empty bands) and 9.1 min (78 empty bands) on 4 vCPUs (AMD EPYC).", "Together these used 41 vCPU-minutes."]}}